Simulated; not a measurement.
{"formula": "ScRhZn2", "space_group": "I4/mmm", "property": "orbital make-up of the electronic states", "method": {"name": "r²SCAN, with Löwdin's projections of the states", "program": "our DFT code", "known_error": "In our tests on 61 crystals, our DFT code and VASP agreed within 0.05 eV on a centre and 1 point on a share nine times in ten, but another choice of orbitals often changes a share by 10 to 60% of itself, and typically moves a centre by 0.1 eV, or by 0.3 for an early metal's d and 0.7 for a metal's p."}, "notes": ["Our DFT code projects the states on free atoms' orbitals, made orthogonal by Löwdin's method, and our own script averages over energy, so counts and shares are approximate.", "A shell's centre is the mean energy of the middle 80% of its filled states, over all its element's atoms, and its marks are the means around their 10% and 90% points. Its count includes its share of the bonds, so a formally empty shell has one too.", "In our tests against measurement (in arXiv:1505.05245 and arXiv:2007.11150), r²SCAN put the d states of Zn and Cd 1.6 to 3.2 eV too high.", "Energies are from the Fermi level, and states are counted down to −12 eV, or −17 for Sc 3d and Zn 3d. A shell may have gaps between its marks, so its centre is a mean and needn't be a level. Weight in a distant band can pull a mark far out, and the centre too.", "Densities of states are of both spins, and are converged to about 5%, except beside narrow peaks and in dips. Those at the Fermi level are averaged over about 0.1 eV, so beside a steep edge they take in its tail.", "The d shell of Sc is wide enough to take in part of the neighbours' states, so its weight in the filled states and at the Fermi level can be too high."], "caution": "Some of these results are doubtful; see the notes after them.", "structure": {"cell": {"a": 3.872, "c": 8.088}, "sites": [["Sc", "2a", 0, 0, 0], ["Rh", "2b", 0, 0, 0.5], ["Zn", "4d", 0, 0.5, 0.25]], "relaxed_in": "r²SCAN", "starting_structure": "a calculated one from the Alexandria database"}, "values": {"filled_shells": {"Sc 3d": {"electrons_per_atom": 2.1, "centre_eV": -2.77, "lower_mark_eV": -6.1, "upper_mark_eV": -0.7}, "Rh 4d": {"electrons_per_atom": 8.6, "centre_eV": -2.79, "lower_mark_eV": -4.4, "upper_mark_eV": -1.6}, "Zn 3d": {"electrons_per_atom": 9.9, "centre_eV": -7.74, "lower_mark_eV": -8.1, "upper_mark_eV": -7.4}}, "states_at_the_fermi_level_per_eV_per_atom": 0.3, "mean_states_per_eV_per_atom_in_ranges_from_the_fermi_level": {"−1.5 to 0 eV": 0.33, "−0.3 to 0 eV": 0.3, "0 to 0.3 eV": 0.31, "0 to 1.5 eV": 0.65}, "shares_at_the_fermi_level_percent": {"Sc 3d": 30, "Rh 4d": 24, "Zn 3d": 1, "the rest": 45}, "states_at_the_fermi_level_per_eV_per_atom_of_its_element": {"Sc 3d": 0.36, "Rh 4d": 0.29, "Zn 3d": 0.005}}, "ground_state": {"method": "r²SCAN", "program": "our DFT code", "energy_above_hull_meV_per_atom": 58, "magnetic_order": "none"}, "notes_on_the_results": {"notes": ["Within 1.5 eV of the Fermi level the density of states, per eV and atom and averaged over about 0.1 eV, is highest (1.23) at +1.40 eV. Within 1.5 eV of the Fermi level it is lowest (0.30) at the Fermi level.", "The rest of the states lies in shells that aren't named, such as most elements' outer s, or in no orbital, as between the atoms. At the Fermi level it is so large that the named shells are a poor description. Most metals' empty p shells aren't projected on, so their neighbours' counts and shares take in part of that weight."]}, "run_times": {"this_property": ["Our DFT code, r²SCAN single point with density of states (4 atoms, 10×10×10 k-mesh, 19×19×19 k-mesh for the density of states): 32 s on 4 vCPUs (Intel Xeon)."]}}